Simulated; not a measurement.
{"formula": "CaTcIrSi2", "space_group": "I-4m2", "property": "relaxed structure and formation energy", "method": {"name": "r²SCAN", "program": "dft", "known_error": "On alloys and other crystals with few anions or none in our tests, it missed measured formation enthalpies by 0.05 eV per atom and volumes by 1.5% on average. Its competing phases and elements may have used any of our builds. Put on one zero, their energies agreed within 0.13 meV per atom in nine of ten, but about one magnetic run in fifty ended in another state."}, "notes": ["A learned potential took the relaxation's first steps, and DFT finished it. No distortion of lower symmetry was looked for, except any that an order of spins or orbitals brings, so the crystal may be unstable against one.", "The values with spin–orbit coupling rest on a further run, with no atom moved. All the others leave it out.", "The hull is built from a list of measured and predicted phases of these elements, in the same method. Most of those were relaxed by a learned potential and then loosely by DFT, which in a few left the potential's cell as it was.", "In our tests the cohesive energies of 22 transition metals missed by 0.4 eV per atom on average, and a compound carries its elements' errors in proportion.", "The density takes Tc's mass number as 98.", "The states at the Fermi level are averaged over about 0.1 eV.", "The formation energy is relative to fcc Ca, hcp Tc, fcc Ir and diamond Si.", "Our list of phases has no other structure of this formula, so none was compared.", "Technetium has no stable isotope, so this crystal is radioactive."], "values": {"formation_energy_eV_per_atom": -0.798, "energy_above_hull_meV_per_atom": 0, "cohesive_energy_eV_per_atom": 5.76, "band_gap_eV": 0.0, "states_at_fermi_level_per_eV_per_atom": 0.3, "unenhanced_sommerfeld_coefficient_mJ_per_K2_per_mol_of_atoms": 0.72, "density_g_per_cm3": 7.49, "volume_Å3_per_atom": 17.13, "magnetic_order": "none", "formation_energy_with_spin_orbit_eV_per_atom": -0.789, "band_gap_with_spin_orbit_eV": 0.0, "states_at_fermi_level_with_spin_orbit_per_eV_per_atom": 0.32, "dimensions_of_bonding": 3, "is_polar": false, "nearest_neighbours_Å": {"Ir–Si": 2.39, "Tc–Si": 2.39, "Ca–Tc": 3.21}, "neighbours": {"Ca": "4 Tc at 3.21 Å, 4 Ir at 3.21 Å and 8 Si at 3.24 Å [2 more Si at 3.56 Å]", "Tc": "4 Si at 2.39 Å, 4 Ir at 2.97 Å and 4 Ca at 3.21 Å", "Ir": "4 Si at 2.39 Å, 4 Tc at 2.97 Å and 4 Ca at 3.21 Å", "Si": "2 Tc at 2.39 Å, 2 Ir at 2.39 Å, 1 Si at 2.58 Å and 4 Ca at 3.24 Å [1 more Ca at 3.56 Å]"}, "lowest_mixture_of_other_formulas": [{"formula": "CaIr2Si2", "space_group": "I4/mmm", "share_of_atoms": 0.5, "formation_energy_eV_per_atom": -1.022, "structure_is_by_analogy": true}, {"formula": "Ca2Tc3Si4", "space_group": "P2_1/c", "share_of_atoms": 0.36, "formation_energy_eV_per_atom": -0.541, "structure_is_from": "Alexandria"}, {"formula": "CaTc4Si2", "space_group": "Pnnm", "share_of_atoms": 0.14, "formation_energy_eV_per_atom": -0.455, "structure_is_by_analogy": true}], "energy_above_that_mixture_meV_per_atom": -29}, "structure": {"cell": {"a": 4.204, "c": 9.694}, "sites": [["Ca", "2a", 0, 0, 0], ["Tc", "2c", 0, 0.5, 0.25], ["Ir", "2d", 0, 0.5, 0.75], ["Si", "4e", 0, 0, 0.3669]], "relaxed_in": "r²SCAN", "before_relaxation": {"source": "a calculated one from the Alexandria database", "space_group": "I-4m2", "cell": {"a": 4.226, "c": 9.734}, "sites": [["Ca", "2a", 0, 0, 0], ["Tc", "2c", 0, 0.5, 0.25], ["Ir", "2d", 0, 0.5, 0.75], ["Si", "4e", 0, 0, 0.3685]]}}, "notes_on_the_results": {"notes": ["No lower state came from starting with parallel or opposed spins."]}, "run_times": {"relaxation_and_ground_state": ["The learned potential PET-MAD, first guess at the structure, which DFT may not use (5 atoms): 28 s on 4 vCPUs (AMD EPYC).", "r²SCAN single point, 11 runs: from 8 s (5 atoms, 400 k-points, light settings) to 52 s (10 atoms, 216 k-points, spin-polarised, light settings) on 4 vCPUs (Intel Xeon), summing to 3.3 min.", "r²SCAN single point (10 atoms, 256 k-points, spin-polarised, light settings): 35 s on 16 vCPUs (Intel Xeon).", "r²SCAN relaxation (5 atoms, 512 k-points, 6 steps): 20 s on 4 vCPUs (Intel Xeon).", "r²SCAN single point with band energies (5 atoms, 512 k-points, bands at 284 k-points): 33 s on 4 vCPUs (Intel Xeon).", "r²SCAN single point with density of states (5 atoms, 243 k-points, 1,944-point k-mesh for the density of states): 21 s on 4 vCPUs (Intel Xeon).", "r²SCAN+SOC single point with density of states (5 atoms, 243 k-points, 1,944-point k-mesh for the density of states): 23 s on 16 vCPUs (Intel Xeon).", "Together these used 36 vCPU-minutes."]}}